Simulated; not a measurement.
{"formula": "SnTaS4", "space_group": "C2/m", "property": "magnetic ground state among collinear orders", "method": {"name": "r²SCAN+rVV10", "program": "dft", "known_error": "On metals with no moment on V to Ni or in an f shell in our tests, it told rightly whether a magnet has a net moment or is an antiferromagnet in 4 of 7, gave moments to 7 of 18 that have no magnetic order, and made weak magnets' moments several times too large. Its competing phases and elements may have used any of our builds. Put on one zero, their energies agreed within 0.13 meV per atom in nine of ten, but about one magnetic run in fifty ended in another state."}, "notes": ["The values leave out spin–orbit coupling."], "structure": {"cell": {"a": 13.162, "b": 3.541, "c": 6.467, "beta": 118.77}, "sites": [["Sn", "2a", 0, 0, 0], ["Ta", "2d", 0, 0.5, 0.5], ["S", "4i", 0.1228, 0, 0.7772], ["S", "4i", 0.3769, 0, 0.688]], "relaxed_in": "r²SCAN+rVV10", "starting_structure": "a calculated one from the Open Quantum Materials Database"}, "values": {"magnetic_order": "none", "kind_of_order_is_decided_in_this_method": true, "net_moment_μB_per_formula_unit": 0.0}, "ground_state": {"method": "r²SCAN+rVV10", "program": "dft", "energy_above_hull_meV_per_atom": 57}, "notes_on_the_results": {"notes": ["No lower state came from starting with parallel or opposed spins."]}}